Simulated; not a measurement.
{"formula": "LaMnNiGe2", "space_group": "I-4m2", "property": "orbital make-up of the electronic states", "method": {"name": "r²SCAN, with Löwdin's projections of the states", "program": "our DFT code", "known_error": "In our tests on 61 crystals, our DFT code and VASP agreed within 0.05 eV on a centre and 1 point on a share nine times in ten, but another choice of orbitals often changes a share by 10 to 60% of itself, and typically moves a centre by 0.1 eV, or by 0.3 for an early metal's d and 0.7 for a metal's p."}, "notes": ["Our DFT code projects the states on free atoms' orbitals, made orthogonal by Löwdin's method, and our own script averages over energy, so counts and shares are approximate.", "A shell's centre is the mean energy of the middle 80% of its filled states, over all its element's atoms, and its marks are the means around their 10% and 90% points. Its count includes its share of the bonds, so a formally empty shell has one too.", "Energies are from the Fermi level, and states are counted down to −12 eV, or −17 for La 5d, Ge 4s and Ge 4p. A shell may have gaps between its marks, so its centre is a mean and needn't be a level. Weight in a distant band can pull a mark far out, and the centre too.", "Densities of states are of both spins, and are converged to about 5%, except beside narrow peaks and in dips. Those at the Fermi level are averaged over about 0.1 eV, so beside a steep edge they take in its tail.", "The rest of the states lies in shells that aren't named, such as most elements' outer s, or in no orbital, as between the atoms. Most metals' empty p shells aren't projected on, so their neighbours' counts and shares take in part of that weight.", "The d shell of La is wide enough to take in part of the neighbours' states, so its weight in the filled states and at the Fermi level can be too high.", "The f shell of La is empty in the free atom, so its count is mixed in from other states, and its weight in the filled states and at the Fermi level depends much on the projection.", "The remaining notes are on the crystal's structure and ground state.", "r²SCAN can give a metal moments that are too large, or that the real one lacks, and can choose the wrong order."], "structure": {"cell": {"a": 4.207, "c": 10.397}, "sites": [["La", "2a", 0, 0, 0], ["Mn", "2c", 0, 0.5, 0.25], ["Ni", "2d", 0, 0.5, 0.75], ["Ge", "4e", 0, 0, 0.3743]], "relaxed_in": "r²SCAN", "starting_structure": "a calculated one from the Alexandria database"}, "values": {"filled_shells": {"La 5d": {"electrons_per_atom": 2.3, "centre_eV": -2.63, "lower_mark_eV": -8.1, "upper_mark_eV": -0.5}, "La 4f": {"electrons_per_atom": 0.2, "centre_eV": -1.89, "lower_mark_eV": -5.3, "upper_mark_eV": -0.3}, "Mn 3d": {"electrons_per_atom": 5.6, "centre_eV": -3.13, "lower_mark_eV": -4.4, "upper_mark_eV": -1.1}, "Ni 3d": {"electrons_per_atom": 8.9, "centre_eV": -1.79, "lower_mark_eV": -3.0, "upper_mark_eV": -0.8}, "Ge 4s": {"electrons_per_atom": 1.4, "centre_eV": -9.01, "lower_mark_eV": -10.2, "upper_mark_eV": -5.1}, "Ge 4p": {"electrons_per_atom": 3.1, "centre_eV": -3.03, "lower_mark_eV": -5.7, "upper_mark_eV": -0.9}}, "states_at_the_fermi_level_per_eV_per_atom": 0.36, "mean_states_per_eV_per_atom_in_ranges_from_the_fermi_level": {"−1.5 to 0 eV": 0.87, "−0.3 to 0 eV": 0.38, "0 to 0.3 eV": 0.39, "0 to 1.5 eV": 0.54}, "shares_at_the_fermi_level_percent": {"Ni 3d": 27, "Ge 4p": 24, "La 5d": 19, "Mn 3d": 17, "La 4f": 4, "Ge 4s": 3, "the rest": 6}, "states_at_the_fermi_level_per_eV_per_atom_of_its_element": {"La 5d": 0.34, "La 4f": 0.066, "Mn 3d": 0.3, "Ni 3d": 0.49, "Ge 4s": 0.024, "Ge 4p": 0.21}}, "ground_state": {"method": "r²SCAN", "program": "our DFT code", "energy_above_hull_meV_per_atom": 19, "magnetic_order": "ferromagnetic"}, "notes_on_the_results": {"notes": ["Within 1.5 eV of the Fermi level the density of states, per eV and atom and averaged over about 0.1 eV, is highest (1.30) at −1.40 eV. Within 1.5 eV of the Fermi level it is lowest (0.33) at +0.80 eV."]}, "run_times": {"this_property": ["Our DFT code, r²SCAN single point with density of states (5 atoms, 9×9×9 k-mesh, 17×17×17 k-mesh for the density of states, spin-polarised): 22 s on 16 vCPUs (AMD EPYC)."]}}